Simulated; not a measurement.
{"formula": "GdMn2O5", "space_group": "Pbam", "property": "infrared spectrum", "method": {"name": "r²SCAN+U (U = 1.7 eV on Mn), from the harmonic vibrations at Γ and the Born charges, with those charges from Berry phases, and with the electronic permittivity in HSE06", "program": "dft", "known_error": "In our tests of r²SCAN on 200 measured infrared and Raman lines of 41 crystals, half of the frequencies were within 1.6% and nine in ten within 7%, soft ones worst, but no intensity was compared with a measurement; none of those tests was on a magnet."}, "notes": ["In our tests HSE06's electronic permittivity was 5% below the measured one in MnO, and 7 to 25% below PBEsol+U's in four oxides.", "By symmetry, the optical modes are 13Ag + 13B1g + 11B2g + 11B3g, seen in Raman spectra alone; 8B1u + 14B2u + 14B3u, seen in infrared spectra alone; and 9Au, seen in neither.", "Only a few kinds of bond are examined in naming a mode's motion, so it may also stretch others.", "The magnetic order has less symmetry than the atoms, and the modes are averaged over its domains, so any splitting that it causes is left out.", "The lines are at their harmonic, transverse frequencies. Stability away from Γ wasn't calculated. Intensities are areas, averaged over directions and for a mole of the formula as it's written. A relative one has the largest as 100, and is null where symmetry forbids the line. Brackets give the direction of the field that is absorbed. Only the main shares of the kinetic energy are given.", "The remaining notes are on the crystal's structure and ground state.", "In our tests on oxides, the gap in r²SCAN with a U missed measured ones by 0.5 eV on average, and was about as often too wide as too narrow.", "r²SCAN+U can choose the wrong magnetic order, or give one to a crystal that really has none."], "values": {"infrared_active_lines": 36, "strongest_line_cm-1": 435, "its_intensity_km_per_mol": 1713, "total_intensity_km_per_mol": 6995, "highest_polar_longitudinal_frequency_cm-1": 725, "lines": [{"frequency_cm-1": 100, "symmetry": "B2u (∥ b)", "relative_intensity": 0, "raman_active": false, "kinetic_energy": "Gd 53%, Mn 24%, O 23%"}, {"frequency_cm-1": 106, "symmetry": "B2g", "relative_intensity": null, "raman_active": true, "kinetic_energy": "Gd 89%"}, {"frequency_cm-1": 109, "symmetry": "B3g", "relative_intensity": null, "raman_active": true, "kinetic_energy": "Gd 91%"}, {"frequency_cm-1": 110, "symmetry": "Ag", "relative_intensity": null, "raman_active": true, "kinetic_energy": "Gd 92%"}, {"frequency_cm-1": 110, "symmetry": "B3u (∥ a)", "relative_intensity": 0, "raman_active": false, "kinetic_energy": "Gd 57%, Mn 27%, O 16%"}, {"frequency_cm-1": 114, "symmetry": "Au", "relative_intensity": null, "raman_active": false, "kinetic_energy": "Gd 83%"}, {"frequency_cm-1": 139, "symmetry": "Au", "relative_intensity": null, "raman_active": false, "kinetic_energy": "Mn 60%, O 33%"}, {"frequency_cm-1": 143, "symmetry": "Ag", "relative_intensity": null, "raman_active": true, "kinetic_energy": "Gd 91%"}, {"frequency_cm-1": 152, "symmetry": "B1u (∥ c)", "relative_intensity": 3, "raman_active": false, "kinetic_energy": "Mn 43%, Gd 36%, O 21%"}, {"frequency_cm-1": 153, "symmetry": "B3u (∥ a)", "relative_intensity": 5, "raman_active": false, "kinetic_energy": "Mn 47%, Gd 33%, O 20%"}, {"frequency_cm-1": 153, "symmetry": "B1g", "relative_intensity": null, "raman_active": true, "kinetic_energy": "Gd 89%"}, {"frequency_cm-1": 161, "symmetry": "B3u (∥ a)", "relative_intensity": 2, "raman_active": false, "kinetic_energy": "Gd 54%, Mn 32%"}, {"frequency_cm-1": 165, "symmetry": "B2u (∥ b)", "relative_intensity": 3, "raman_active": false, "kinetic_energy": "Gd 54%, Mn 29%, O 17%"}, {"frequency_cm-1": 167, "symmetry": "B2u (∥ b)", "relative_intensity": 0, "raman_active": false, "kinetic_energy": "Mn 50%, Gd 31%, O 19%"}, {"frequency_cm-1": 178, "symmetry": "B1g", "relative_intensity": null, "raman_active": true, "kinetic_energy": "Gd 98%"}, {"frequency_cm-1": 200, "symmetry": "B3g", "relative_intensity": null, "raman_active": true, "kinetic_energy": "Mn 49%, O 44%"}, {"frequency_cm-1": 212, "symmetry": "B1g", "relative_intensity": null, "raman_active": true, "kinetic_energy": "O 53%, Mn 46%"}, {"frequency_cm-1": 216, "symmetry": "Ag", "relative_intensity": null, "raman_active": true, "kinetic_energy": "Mn 62%, O 28%"}, {"frequency_cm-1": 217, "symmetry": "B2u (∥ b)", "relative_intensity": 0, "raman_active": false, "kinetic_energy": "Mn 47%, O 42%"}, {"frequency_cm-1": 219, "symmetry": "B3u (∥ a)", "relative_intensity": 0, "raman_active": false, "kinetic_energy": "O 59%, Mn 40%"}, {"frequency_cm-1": 222, "symmetry": "B2g", "relative_intensity": null, "raman_active": true, "kinetic_energy": "Mn 60%, O 38%"}, {"frequency_cm-1": 228, "symmetry": "Ag", "relative_intensity": null, "raman_active": true, "kinetic_energy": "O 59%, Mn 38%"}, {"frequency_cm-1": 240, "symmetry": "B2g", "relative_intensity": null, "raman_active": true, "kinetic_energy": "Mn 64%, O 33%"}, {"frequency_cm-1": 240, "symmetry": "Au", "relative_intensity": null, "raman_active": false, "kinetic_energy": "Mn 59%, O 32%"}, {"frequency_cm-1": 246, "symmetry": "B1g", "relative_intensity": null, "raman_active": true, "kinetic_energy": "O 50%, Mn 42%"}, {"frequency_cm-1": 249, "symmetry": "B3u (∥ a)", "relative_intensity": 9, "raman_active": false, "kinetic_energy": "Mn 62%, O 32%"}, {"frequency_cm-1": 254, "symmetry": "B3g", "relative_intensity": null, "raman_active": true, "kinetic_energy": "Mn 77%, O 22%"}, {"frequency_cm-1": 255, "symmetry": "B2u (∥ b)", "relative_intensity": 1, "raman_active": false, "kinetic_energy": "Mn 58%, O 42%"}, {"frequency_cm-1": 264, "symmetry": "B1u (∥ c)", "relative_intensity": 9, "raman_active": false, "kinetic_energy": "Mn 54%, O 27%, Gd 19%"}, {"frequency_cm-1": 278, "symmetry": "B3g", "relative_intensity": null, "raman_active": true, "kinetic_energy": "O 73%, Mn 26%"}, {"frequency_cm-1": 292, "symmetry": "B2g", "relative_intensity": null, "raman_active": true, "kinetic_energy": "O 56%, Mn 39%"}, {"frequency_cm-1": 303, "symmetry": "B3g", "relative_intensity": null, "raman_active": true, "kinetic_energy": "O 61%, Mn 39%"}, {"frequency_cm-1": 304, "symmetry": "Au", "relative_intensity": null, "raman_active": false, "kinetic_energy": "O 97%"}, {"frequency_cm-1": 304, "symmetry": "B2g", "relative_intensity": null, "raman_active": true, "kinetic_energy": "O 69%, Mn 30%"}, {"frequency_cm-1": 312, "symmetry": "B1u (∥ c)", "relative_intensity": 0, "raman_active": false, "kinetic_energy": "O 97%"}, {"frequency_cm-1": 324, "symmetry": "B2u (∥ b)", "relative_intensity": 5, "raman_active": false, "kinetic_energy": "O 85%"}, {"frequency_cm-1": 327, "symmetry": "B1g", "relative_intensity": null, "raman_active": true, "kinetic_energy": "Mn 74%, O 24%"}, {"frequency_cm-1": 329, "symmetry": "B3u (∥ a)", "relative_intensity": 0, "raman_active": false, "kinetic_energy": "O 71%, Mn 29%"}, {"frequency_cm-1": 338, "symmetry": "Ag", "relative_intensity": null, "raman_active": true, "kinetic_energy": "Mn 74%, O 24%"}, {"frequency_cm-1": 346, "symmetry": "B3g", "relative_intensity": null, "raman_active": true, "kinetic_energy": "O 50%, Mn 50%"}, {"frequency_cm-1": 351, "symmetry": "B2g", "relative_intensity": null, "raman_active": true, "kinetic_energy": "O 55%, Mn 44%"}, {"frequency_cm-1": 355, "symmetry": "Ag", "relative_intensity": null, "raman_active": true, "kinetic_energy": "O 92%"}, {"frequency_cm-1": 357, "symmetry": "B3u (∥ a)", "relative_intensity": 20, "raman_active": false, "kinetic_energy": "O 85%"}, {"frequency_cm-1": 364, "symmetry": "B2u (∥ b)", "relative_intensity": 0, "raman_active": false, "kinetic_energy": "O 57%, Mn 41%"}, {"frequency_cm-1": 385, "symmetry": "B1g", "relative_intensity": null, "raman_active": true, "kinetic_energy": "O 82%, Mn 17%"}, {"frequency_cm-1": 396, "symmetry": "B3u (∥ a)", "relative_intensity": 5, "raman_active": false, "kinetic_energy": "O 72%, Mn 28%"}, {"frequency_cm-1": 421, "symmetry": "B2u (∥ b)", "relative_intensity": 2, "raman_active": false, "kinetic_energy": "O 85%"}, {"frequency_cm-1": 431, "symmetry": "Au", "relative_intensity": null, "raman_active": false, "kinetic_energy": "O 72%, Mn 28%", "motion": "stretches Mn–O"}, {"frequency_cm-1": 433, "symmetry": "Ag", "relative_intensity": null, "raman_active": true, "kinetic_energy": "Mn 62%, O 37%"}, {"frequency_cm-1": 434, "symmetry": "B1g", "relative_intensity": null, "raman_active": true, "kinetic_energy": "O 52%, Mn 48%"}, {"frequency_cm-1": 435, "symmetry": "B1u (∥ c)", "relative_intensity": 100, "raman_active": false, "kinetic_energy": "O 76%, Mn 24%", "motion": "stretches Mn–O"}, {"frequency_cm-1": 440, "symmetry": "Au", "relative_intensity": null, "raman_active": false, "kinetic_energy": "O 98%"}, {"frequency_cm-1": 448, "symmetry": "B3g", "relative_intensity": null, "raman_active": true, "kinetic_energy": "O 79%, Mn 21%", "motion": "stretches Mn–O"}, {"frequency_cm-1": 451, "symmetry": "B1u (∥ c)", "relative_intensity": 12, "raman_active": false, "kinetic_energy": "O 93%"}, {"frequency_cm-1": 455, "symmetry": "Ag", "relative_intensity": null, "raman_active": true, "kinetic_energy": "O 95%"}, {"frequency_cm-1": 458, "symmetry": "B2g", "relative_intensity": null, "raman_active": true, "kinetic_energy": "O 98%", "motion": "stretches Mn–O"}, {"frequency_cm-1": 460, "symmetry": "B2u (∥ b)", "relative_intensity": 42, "raman_active": false, "kinetic_energy": "O 82%, Mn 17%"}, {"frequency_cm-1": 463, "symmetry": "B3g", "relative_intensity": null, "raman_active": true, "kinetic_energy": "O 88%", "motion": "stretches Mn–O"}, {"frequency_cm-1": 470, "symmetry": "B2g", "relative_intensity": null, "raman_active": true, "kinetic_energy": "O 70%, Mn 30%", "motion": "stretches Mn–O"}, {"frequency_cm-1": 482, "symmetry": "B2u (∥ b)", "relative_intensity": 62, "raman_active": false, "kinetic_energy": "O 82%, Mn 18%", "motion": "stretches Mn–O"}, {"frequency_cm-1": 485, "symmetry": "B3u (∥ a)", "relative_intensity": 2, "raman_active": false, "kinetic_energy": "O 88%"}, {"frequency_cm-1": 485, "symmetry": "B2g", "relative_intensity": null, "raman_active": true, "kinetic_energy": "O 88%", "motion": "stretches Mn–O"}, {"frequency_cm-1": 490, "symmetry": "B3u (∥ a)", "relative_intensity": 3, "raman_active": false, "kinetic_energy": "O 85%", "motion": "stretches Mn–O"}, {"frequency_cm-1": 492, "symmetry": "B1g", "relative_intensity": null, "raman_active": true, "kinetic_energy": "O 86%"}, {"frequency_cm-1": 494, "symmetry": "B3g", "relative_intensity": null, "raman_active": true, "kinetic_energy": "O 93%", "motion": "stretches Mn–O"}, {"frequency_cm-1": 498, "symmetry": "B3u (∥ a)", "relative_intensity": 2, "raman_active": false, "kinetic_energy": "O 85%", "motion": "stretches Mn–O"}, {"frequency_cm-1": 514, "symmetry": "Ag", "relative_intensity": null, "raman_active": true, "kinetic_energy": "O 95%"}, {"frequency_cm-1": 514, "symmetry": "B2g", "relative_intensity": null, "raman_active": true, "kinetic_energy": "O 95%", "motion": "stretches Mn–O"}, {"frequency_cm-1": 523, "symmetry": "Au", "relative_intensity": null, "raman_active": false, "kinetic_energy": "O 86%", "motion": "stretches Mn–O"}, {"frequency_cm-1": 525, "symmetry": "B1u (∥ c)", "relative_intensity": 30, "raman_active": false, "kinetic_energy": "O 74%, Mn 26%", "motion": "stretches Mn–O"}, {"frequency_cm-1": 532, "symmetry": "B3g", "relative_intensity": null, "raman_active": true, "kinetic_energy": "O 93%", "motion": "stretches Mn–O"}, {"frequency_cm-1": 532, "symmetry": "B2u (∥ b)", "relative_intensity": 17, "raman_active": false, "kinetic_energy": "O 93%", "motion": "stretches Mn–O"}, {"frequency_cm-1": 541, "symmetry": "Ag", "relative_intensity": null, "raman_active": true, "kinetic_energy": "O 80%, Mn 20%", "motion": "stretches Mn–O"}, {"frequency_cm-1": 546, "symmetry": "B1g", "relative_intensity": null, "raman_active": true, "kinetic_energy": "O 98%"}, {"frequency_cm-1": 556, "symmetry": "B1u (∥ c)", "relative_intensity": 3, "raman_active": false, "kinetic_energy": "O 94%", "motion": "stretches Mn–O"}, {"frequency_cm-1": 558, "symmetry": "Au", "relative_intensity": null, "raman_active": false, "kinetic_energy": "O 78%, Mn 22%", "motion": "stretches Mn–O"}, {"frequency_cm-1": 562, "symmetry": "B1g", "relative_intensity": null, "raman_active": true, "kinetic_energy": "O 71%, Mn 29%", "motion": "stretches Mn–O"}, {"frequency_cm-1": 562, "symmetry": "B2u (∥ b)", "relative_intensity": 14, "raman_active": false, "kinetic_energy": "O 81%, Mn 19%", "motion": "stretches Mn–O"}, {"frequency_cm-1": 573, "symmetry": "B3g", "relative_intensity": null, "raman_active": true, "kinetic_energy": "O 92%", "motion": "stretches Mn–O"}, {"frequency_cm-1": 582, "symmetry": "B2g", "relative_intensity": null, "raman_active": true, "kinetic_energy": "O 93%", "motion": "stretches Mn–O"}, {"frequency_cm-1": 599, "symmetry": "B1g", "relative_intensity": null, "raman_active": true, "kinetic_energy": "O 95%", "motion": "stretches Mn–O"}, {"frequency_cm-1": 607, "symmetry": "B3u (∥ a)", "relative_intensity": 27, "raman_active": false, "kinetic_energy": "O 76%, Mn 24%", "motion": "stretches Mn–O"}, {"frequency_cm-1": 621, "symmetry": "B3u (∥ a)", "relative_intensity": 0, "raman_active": false, "kinetic_energy": "O 92%", "motion": "stretches Mn–O"}, {"frequency_cm-1": 624, "symmetry": "Ag", "relative_intensity": null, "raman_active": true, "kinetic_energy": "O 97%", "motion": "stretches Mn–O"}, {"frequency_cm-1": 627, "symmetry": "Ag", "relative_intensity": null, "raman_active": true, "kinetic_energy": "O 88%", "motion": "stretches Mn–O"}, {"frequency_cm-1": 628, "symmetry": "B1u (∥ c)", "relative_intensity": 14, "raman_active": false, "kinetic_energy": "O 93%", "motion": "stretches Mn–O"}, {"frequency_cm-1": 633, "symmetry": "Au", "relative_intensity": null, "raman_active": false, "kinetic_energy": "O 97%", "motion": "stretches Mn–O"}, {"frequency_cm-1": 635, "symmetry": "B2u (∥ b)", "relative_intensity": 9, "raman_active": false, "kinetic_energy": "O 81%, Mn 19%", "motion": "stretches Mn–O"}, {"frequency_cm-1": 669, "symmetry": "B2u (∥ b)", "relative_intensity": 0, "raman_active": false, "kinetic_energy": "O 87%", "motion": "stretches Mn–O"}, {"frequency_cm-1": 675, "symmetry": "B1g", "relative_intensity": null, "raman_active": true, "kinetic_energy": "O 95%", "motion": "stretches Mn–O"}, {"frequency_cm-1": 687, "symmetry": "B1g", "relative_intensity": null, "raman_active": true, "kinetic_energy": "O 91%", "motion": "stretches Mn–O"}, {"frequency_cm-1": 690, "symmetry": "B3u (∥ a)", "relative_intensity": 2, "raman_active": false, "kinetic_energy": "O 83%, Mn 17%", "motion": "stretches Mn–O"}, {"frequency_cm-1": 690, "symmetry": "Ag", "relative_intensity": null, "raman_active": true, "kinetic_energy": "O 94%", "motion": "stretches Mn–O"}]}, "structure": {"cell": {"a": 7.352, "b": 8.552, "c": 5.701}, "sites": [["Gd", "4g", 0.1388, 0.3281, 0], ["Mn", "4e", 0, 0, 0.2558], ["Mn", "4h", 0.0881, 0.6501, 0.5], ["O", "4f", 0, 0.5, 0.2741], ["O", "4g", 0.1605, 0.0542, 0], ["O", "4h", 0.1513, 0.0657, 0.5], ["O", "8i", 0.1029, 0.7943, 0.2454]], "relaxed_in": "r²SCAN+U (U = 1.7 eV on Mn)", "starting_structure": "a measured one from the Crystallography Open Database"}, "ground_state": {"method": "r²SCAN+U", "program": "dft", "energy_above_hull_meV_per_atom": 0, "magnetic_order": "antiferromagnetic"}, "notes_on_the_results": {"notes": ["The Born charges, as means over directions and each element's atoms, are 4.13 for Gd, 3.59 for Mn and −2.26 for O. A line's dipole needn't follow from the mean Born charges, since their principal values run from 2.17 to 5.60 for Mn and from −3.32 to −0.86 for O."]}, "run_times": {"this_property": ["r²SCAN+U finite-difference Γ-point phonons with their ground state (64 atoms, 24 k-points, spin-polarised): 4.1 h on 16 vCPUs (Intel Xeon).", "r²SCAN+U single point with Berry-phase polarisation, 57 runs (64 atoms, 40 k-points, spin-polarised): 1.9 to 9.5 min each on 16 vCPUs, summing to 3.5 h.", "HSE06 single point (64 atoms, 9 k-points, spin-polarised): 26 min on 16 vCPUs (Intel Xeon).", "HSE06 DFPT permittivity and Born charges with their ground state (64 atoms, 9 k-points, further k-points of its own for the field's response, spin-polarised): 35 min on 32 vCPUs (Intel Xeon).", "Together these used 148 vCPU-hours."]}}